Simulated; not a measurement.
{"formula": "Ag2RuBr4F2", "space_group": "C2/m", "property": "a calculation that gave no result", "of": {"calculation": "magnetocrystalline anisotropy", "settings": {"functional": "r2SCAN", "self-consistent": false}}, "method": {"name": "magnetocrystalline anisotropy, for the crystal as relaxed in r²SCAN+rVV10", "program": "dft"}, "notes": ["The remaining notes are on the crystal's structure and ground state.", "Without a U, the gap in r²SCAN+rVV10 of a compound with moments on an open d shell can be several times too narrow.", "r²SCAN+rVV10 can choose the wrong magnetic order, or give one to a crystal that really has none."], "caution": "The crystal's structure or ground state is in some doubt; see the notes after the results.", "structure": {"cell": {"a": 9.799, "b": 7.372, "c": 5.397, "beta": 92.33}, "sites": [["Ag", "4i", 0.3629, 0, 1.129], ["Ru", "2a", 0, 0, 0], ["Br", "8j", 0.1239, 0.238, 0.2468], ["F", "4i", 0.1375, 0, 0.768]], "relaxed_in": "r²SCAN+rVV10", "starting_structure": "a calculated one from the Alexandria database"}, "ground_state": {"method": "r²SCAN+rVV10", "program": "dft", "energy_above_hull_meV_per_atom": 71, "magnetic_order": "antiferromagnetic"}, "notes_on_the_results": {"notes": ["The anisotropy is not settled, since second variation couldn't be solved, and self-consistent runs alone aren't made for an order of so low a symmetry. The finest k-mesh has 45 points, with a smearing of 0.05 eV.", "The remaining notes are on the crystal's structure and ground state.", "The crystal's relaxation moved far from the starting structure.", "The ground state leaves out spin–orbit coupling, which is strong on Ru, and can change or remove the moments, and with them the order and any gap."]}, "run_times": {"this_calculation": ["r²SCAN single point with force-theorem magnetic anisotropy, stopped by an error (18 atoms, 45 k-points, spin-polarised): 57 s on 16 vCPUs (Intel Xeon).", "r²SCAN single point (18 atoms, 45 k-points, spin-polarised): 14 s on 16 vCPUs (Intel Xeon).", "pymatgen, Ewald sums of magnetic dipoles: 1 s on 4 vCPUs (AMD EPYC).", "Together these used 19 vCPU-minutes."]}}